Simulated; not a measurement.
{"formula": "Sc3Co2Cu", "space_group": "P4/mmm", "property": "magnetocrystalline anisotropy and orbital moments", "method": {"name": "r²SCAN with spin–orbit coupling, in the projected form, by second variation, summed by tetrahedra", "program": "dft", "known_error": "On 20 ferromagnetic metals in our tests, given their measured structures and orders, it had the measured easy direction for 16 and the anisotropy constant within a factor of two for 10, but another order can reverse its sign. r²SCAN has no unique form for spins that can tilt. On 60 random magnets with small cells, in the DFT code but with smearing, older PAW data and coarser k-meshes, the spin–orbit part in its multicollinear form, which we trust less, differed from the projected form's by a median of 21%, and had the other sign for 6. In the projected form, second variation came within 10% of self-consistent runs for 56 of the 58 of those that had both."}, "notes": ["The anisotropy is for 0 K, and includes the dipolar energy. We haven't tested the orbital moments against measurements.", "An element's sites are numbered as they come in the structure.", "The remaining notes are on the crystal's structure and ground state.", "r²SCAN can give a metal moments that are too large, or that the real one lacks, and can choose the wrong order."], "caution": "The crystal's structure or ground state is in some doubt; see the notes after the results.", "values": {"anisotropy_constant_MJ_per_m3": -0.067, "anisotropy_energy_meV_per_magnetic_atom": -0.02, "easy_plane_at_right_angles_to": "c", "direction_is_clear_of_the_k_point_error": true, "spin_magnetisation_T": 0.13, "orbital_moments_μB": {"spins along c": {"Sc1": -0.009, "Sc2": -0.004, "Co": 0.045, "Cu": 0.001}, "spins along a": {"Sc1": -0.009, "Sc2": -0.005, "Co": 0.047, "Cu": 0.004}}}, "structure": {"cell": {"a": 3.187, "c": 9.505}, "sites": [["Sc", "1a", 0, 0, 0], ["Sc", "2g", 0, 0, 0.3243], ["Co", "2h", 0.5, 0.5, 0.1681], ["Cu", "1d", 0.5, 0.5, 0.5]], "relaxed_in": "r²SCAN", "starting_structure": "a calculated one from the Alexandria database"}, "ground_state": {"method": "r²SCAN", "program": "dft", "energy_above_hull_meV_per_atom": 0, "magnetic_order": "ferromagnetic", "kind_of_order_is_decided_in_this_method": false}, "notes_on_the_results": {"notes": ["Spin–orbit coupling is added to the collinear state by second variation. In r²SCAN the spin moments within atomic spheres are Sc1 −0.32, Sc2 −0.19, Co 1.32 μB. The magnetic atoms are taken to be those of Co.", "The spins lie in the plane at right angles to c. Along c they cost 0.0202 meV per magnetic atom more, so K = −0.067 MJ/m³, to within about 0.004 from the k-points and how they are summed.", "In meV per magnetic atom, the energy along a less that along c is made of −0.0190 from spin–orbit coupling in second variation with smearing, +0.0011 from removing the smearing and −0.0022 from the dipolar fields between the atoms (without a sample's shape). Half the change in each element's spin–orbit energy is Sc −0.0023, Co −0.0238, Cu +0.0074. That splits what two elements cause together equally between them, and would add up to the first part if second order were exact.", "Orbital moments are means over a site's atoms, projected on orthogonalised (Löwdin) atomic orbitals, in second variation, and positive where parallel to the atom's spin.", "The anisotropy field 2|K|/M would be 1.25 T, but no field, magnetic hardness or energy product is given as a value where μ₀M is under 0.2 T.", "The dipolar part is summed over the spin density of the run without spin–orbit coupling. It leaves out each atom's field on itself, taking an atom to be all the points that lie nearest to it. With touching spheres as the atoms, it would be −0.0016 meV per magnetic atom, in place of −0.0022.", "In its projected form, r²SCAN sees the spin density only along the direction that is being tested, so a tilt of the spins away from that direction has no exchange field.", "The finest k-mesh has 3,456 points. The directions' energies are summed on it by tetrahedra, which have no smearing but converge more slowly with the k-mesh. The density, the spin and orbital moments and the elements' shares have a Gaussian smearing of 0.1 eV. The PAW data and the cutoff, of 561 eV, are the defaults of the DFT code.", "The remaining notes are on the crystal's structure and ground state.", "The magnetic order is undecided, since the lowest states are too close to rank with confidence."]}, "run_times": {"this_property": ["r²SCAN single point (6 atoms, 432 k-points, spin-polarised): 23 s on 4 vCPUs (Intel Xeon).", "NumPy and SciPy, dipolar sum over the spin density: 5 s on 4 vCPUs (Intel Xeon).", "r²SCAN single point with force-theorem magnetic anisotropy, continued from the converged state (6 atoms, 432 k-points, 3,456-point k-mesh for the non-self-consistent bands, spin-polarised): 2.6 min on 4 vCPUs (Intel Xeon).", "Together these used 12 vCPU-minutes."]}}